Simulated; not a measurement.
{"formula": "Cr2SnTeO8", "space_group": "Cmmm", "property": "band gap", "method": {"name": "HSE06, without phonons or spin–orbit coupling, but for the values that name the coupling", "program": "dft", "known_error": "In our tests on 44 magnetic insulators of 3d metals, HSE06 missed the measured gap, mostly an edge of absorption, by 0.7 eV on average, and was usually too wide."}, "notes": ["Whether the gap is direct is judged in the zone of the magnetic cell, which is twice as large as the crystal's primitive cell and folds its bands.", "Excitations within a partly filled d shell can absorb light far below this gap.", "That is with the moments along c, and is only an estimate, since a magnet's band edges may be other states in the two methods.", "The remaining notes are on the crystal's structure and ground state.", "r²SCAN+U can choose the wrong magnetic order, or give one to a crystal that really has none."], "structure": {"cell": {"a": 6.409, "b": 6.563, "c": 6.199}, "sites": [["Cr", "4k", 0, 0, 0.2492], ["Sn", "2b", 0.5, 0, 0], ["Te", "2c", 0.5, 0, 0.5], ["O", "4g", 0.1885, 0, 0], ["O", "4h", 0.2008, 0, 0.5], ["O", "8n", 0, 0.3051, 0.2651]], "relaxed_in": "r²SCAN+U (U = 1 eV on Cr)", "starting_structure": "a calculated one from the Alexandria database"}, "values": {"band_gap_eV": 2.75, "gap_type": "indirect", "least_direct_gap_eV": 2.8, "band_gap_with_spin_orbit_eV": 2.75, "sizes_of_the_largest_moments_within_atomic_spheres_μB": {"Cr": 2.45}}, "ground_state": {"method": "r²SCAN+U", "program": "dft", "energy_above_hull_meV_per_atom": 44, "band_gap_eV": 1.44, "band_gap_with_spin_orbit_eV": 1.44, "magnetic_order": "antiferromagnetic"}, "notes_on_the_results": {"notes": ["Spin–orbit coupling doesn't change the gap in r²SCAN+U on this structure, and so is taken not to change HSE06's."]}, "run_times": {"this_property": ["HSE06 single point with band energies (24 atoms, 30 k-points, bands at 5 k-points, spin-polarised): 43 s on 16 vCPUs (AMD EPYC)."]}}